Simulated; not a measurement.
{"formula": "V6MnRh", "space_group": "Amm2", "property": "orbital make-up of the electronic states", "method": {"name": "r²SCAN, with Löwdin's projections of the states", "program": "our DFT code", "known_error": "In our tests on 61 crystals, our DFT code and VASP agreed within 0.05 eV on a centre and 1 point on a share nine times in ten, but another choice of orbitals often changes a share by 10 to 60% of itself, and typically moves a centre by 0.1 eV, or by 0.3 for an early metal's d and 0.7 for a metal's p."}, "notes": ["Our DFT code projects the states on free atoms' orbitals, made orthogonal by Löwdin's method, and our own script averages over energy, so counts and shares are approximate.", "A shell's centre is the mean energy of the middle 80% of its filled states, over all its element's atoms, and its marks are the means around their 10% and 90% points. Its count includes its share of the bonds, so a formally empty shell has one too.", "Energies are from the Fermi level, and states are counted down to −12 eV, or −17 for V 3d. A shell may have gaps between its marks, so its centre is a mean and needn't be a level. Weight in a distant band can pull a mark far out, and the centre too.", "Densities of states are of both spins, and are converged to about 5%, except beside narrow peaks and in dips. Those at the Fermi level are averaged over about 0.1 eV, so beside a steep edge they take in its tail.", "The rest of the states lies in shells that aren't named, such as most elements' outer s, or in no orbital, as between the atoms. Most metals' empty p shells aren't projected on, so their neighbours' counts and shares take in part of that weight.", "The remaining notes are on the crystal's structure and ground state.", "r²SCAN can give a metal moments that are too large, or that the real one lacks, and can choose the wrong order."], "values": {"filled_shells": {"V 3d": {"electrons_per_atom": 4.0, "centre_eV": -1.67, "lower_mark_eV": -3.8, "upper_mark_eV": -0.4}, "Mn 3d": {"electrons_per_atom": 5.9, "centre_eV": -1.95, "lower_mark_eV": -3.4, "upper_mark_eV": -0.7}, "Rh 4d": {"electrons_per_atom": 8.2, "centre_eV": -3.99, "lower_mark_eV": -4.7, "upper_mark_eV": -2.1}}, "states_at_the_fermi_level_per_eV_per_atom": 0.56, "mean_states_per_eV_per_atom_in_ranges_from_the_fermi_level": {"−1.5 to 0 eV": 1.32, "−0.3 to 0 eV": 0.83, "0 to 0.3 eV": 0.58, "0 to 1.5 eV": 1.05}, "shares_at_the_fermi_level_percent": {"V 3d": 71, "Mn 3d": 9, "Rh 4d": 4, "the rest": 16}, "states_at_the_fermi_level_per_eV_per_atom_of_its_element": {"V 3d": 0.53, "Mn 3d": 0.38, "Rh 4d": 0.2}}, "structure": {"cell": {"a": 4.161, "b": 5.935, "c": 8.363}, "sites": [["V", "2a", 0, 0, 0], ["V", "2b", 0.5, 0, 0.2467], ["V", "4d", 0, 0.2421, 0.2474], ["V", "4e", 0.5, 0.2476, 0.4977], ["Mn", "2a", 0, 0, 0.4954], ["Rh", "2b", 0.5, 0, 0.747]], "relaxed_in": "r²SCAN", "starting_structure": "a calculated one from the Alexandria database"}, "ground_state": {"method": "r²SCAN", "program": "our DFT code", "energy_above_hull_meV_per_atom": 49, "magnetic_order": "ferrimagnetic"}, "notes_on_the_results": {"notes": ["Within 1.5 eV of the Fermi level the density of states, per eV and atom and averaged over about 0.1 eV, is highest (1.62) at +0.90 eV. Within 1.5 eV of the Fermi level it is lowest (0.55) at +0.05 eV."]}, "run_times": {"this_property": ["Our DFT code, r²SCAN single point with density of states (8 atoms, 576 k-points, 3,136-point k-mesh for the density of states, spin-polarised): 2.2 min on 16 vCPUs (AMD EPYC)."]}}